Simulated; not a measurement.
{"formula": "LiVO(AsO4)", "space_group": "Pnma", "property": "Bader charges", "method": {"name": "r²SCAN+U (U = 1 eV on V), with Bader's analysis of the density", "program": "our DFT code", "known_error": "In our tests on over 100 crystals, our DFT code's and VASP's mean charges of an element differed by 0.01 e in the median, and by about 0.3 e at most, in perchlorates, where our DFT code's match a calculation with all the electrons."}, "notes": ["Sites are numbered by element in the order of the structure's list, and are given only where an element's atoms differ by 0.05 e or more.", "A Bader charge is not an oxidation state: in a salt it's usually smaller, and in an alloy it also counts how the atoms share the space.", "Our own script averages the atoms' charges, and gives any maximum of the density on a bond between two like atoms of a non-metal or metalloid to those atoms.", "The remaining notes are on the crystal's structure and ground state.", "r²SCAN+U can choose the wrong magnetic order, or give one to a crystal that really has none.", "A U can give moments to a compound with one d electron that really has none, as it does the metal SrVO₃, and VO₂, whose ions really pair."], "structure": {"cell": {"a": 7.525, "b": 6.472, "c": 7.457}, "sites": [["Li", "4a", 0, 0, 0], ["V", "4c", 0.1723, 0.25, 0.2739], ["As", "4c", 0.3758, 0.25, 0.874], ["O", "4c", 0.0626, 0.25, 0.5055], ["O", "4c", 0.1885, 0.25, 1.0009], ["O", "4c", 0.3828, 0.25, 0.3313], ["O", "8d", 0.1266, 0.5451, 0.2346]], "relaxed_in": "r²SCAN+U (U = 1 eV on V)", "starting_structure": "a measured one from the Crystallography Open Database"}, "values": {"mean_charges_e": {"Li": 0.91, "V": 2.21, "As": 2.89, "O": -1.2}, "charges_of_unlike_sites_e": {"O1": -1.22, "O2": -1.28, "O3": -1.02, "O4": -1.25}, "mean_basin_volumes_Å3": {"Li": 3.1, "V": 7.2, "As": 7.6, "O": 14.6}}, "ground_state": {"method": "r²SCAN+U", "program": "our DFT code", "energy_above_hull_meV_per_atom": 0, "magnetic_order": "antiferromagnetic"}, "run_times": {"this_property": ["Our DFT code, r²SCAN+U single point with Bader charges (32 atoms, 120 k-points, spin-polarised): 93 s on 16 vCPUs (AMD EPYC)."]}}